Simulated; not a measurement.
{"formula": "Sr3Au6Sn2Si", "space_group": "P-3m1", "property": "Mössbauer parameters", "of": {"nucleus": "197Au"}, "method": {"name": "r²SCAN", "program": "dft", "known_error": "Those of linear gold(I) were 11 to 38% too small, and those of square-planar gold(III) up to 1.9 mm/s off, most of all where the measured one is near zero."}, "notes": ["Spin–orbit coupling is left out, which can move the gradients at and beside Au and Sn. In our tests it moved some heavy elements' by next to nothing, and Bi's in Bi₂Se₃ by over half.", "The line was fitted to shifts from −1.47 to +2.45 mm/s, so one outside that range may be further off."], "structure": {"cell": {"a": 6.529, "c": 8.36}, "sites": [["Sr", "1a", 0, 0, 0], ["Sr", "2d", "1/3", "2/3", 0.3262], ["Au", "6i", 0.1747, 0.8253, 0.6732], ["Sn", "2d", "1/3", "2/3", 0.9181], ["Si", "1b", 0, 0, 0.5]], "relaxed_in": "r²SCAN", "starting_structure": "a calculated one from the Alexandria database"}, "values": {"sites": {"Au": {"isomer_shift_mm_per_s": null, "quadrupole_splitting_mm_per_s": -3.31, "Vzz_1e21_V_per_m2": -31.0, "asymmetry": 0.2, "Vzz_axis": "along its bonds to Si and Sn"}}}, "ground_state": {"method": "r²SCAN", "program": "dft", "energy_above_hull_meV_per_atom": 105, "magnetic_order": "none"}, "notes_on_the_results": {"notes": ["The parameters are for atoms at rest. Velocities are for the γ ray of 77.3 keV. The splitting has the sign of eQVzz, for the ground level's tabulated quadrupole moment Q of +547 mb (Stone, IAEA, INDC(NDS)-0833, 2021).", "At Au the isomer shift comes out as +4.88 mm/s.", "By Löwdin's projections in the DFT code, Au's d orbitals hold 9.68 electrons, and dxy + dx²−y² − (dxz + dyz)/2 − dz² is +0.10, with z along the axis of Vzz. These counts move charge from anions to cations, so they compare only between sites with like neighbours, and to about 0.03 electron. A positive imbalance makes Vzz more positive, but uneven p orbitals, which aren't counted, often outweigh it.", "The isomer shift is against a source in Pt, from the density at the nucleus by a straight line that is fitted to the measured shifts of 12 sites. It misses those by nearly a fifth of their range, so the shift isn't given as a value."]}, "run_times": {"this_property": ["r²SCAN single point with electric field gradients (12 atoms, 800 k-points): 3.6 min on 4 vCPUs (Intel Xeon).", "r²SCAN single point with electric field gradients on a coarser k-mesh as a check (12 atoms, 288 k-points): 49 s on 4 vCPUs (Intel Xeon).", "r²SCAN single point (12 atoms, 288 k-points): 45 s on 4 vCPUs (Intel Xeon).", "Together these used 21 vCPU-minutes."]}}